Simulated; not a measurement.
{"material": "amorphous SiO₂/largely crystalline HfO₂ with an oxide layer of 75% W and 25% Sr", "family": "dipole layers between amorphous silica and largely crystalline hafnia", "design": {"dopant": "W", "codopant": "Sr", "share": 25}, "added_cations_1e14_per_cm2": {"Sr": 1.81, "W": 5.44}, "method": "Learned potentials made this structure. NEP89 quenched the two films, and PET-MAD relaxed them, and then, with every mass set to 25 u, melted the middle of the stack at 5000 K, held it at 3200 K for 4.5 ps, cooled it to 1400 K in 9 ps and then to 100 K, and relaxed it. r²SCAN at 500 eV (PAW, Γ point, dipole correction) then relaxed it for up to 12 steps, towards 0.12 eV/Å. Atoms tagged 0 stayed where the potentials put them, and those tagged 2 moved as one body. The undoped stacks' and crystalline oxides' values were calculated beforehand in the DFT code, with the same PAW files. A threshold shift is the vacuum step of a blank, which is the same stack with a layer of HfO₂, less this stack's.", "check_against_measurements": "This method missed its check: for six elements, differences between mean shifts were 0.32 V off, where 0.25 was allowed and predicting no change gives 0.44. That supports a large change's direction, and not its size. The other quantities are unchecked. Measured with Sr alone, in other stacks: the most negative of five caps of unknown dose (Kirsch et al., Applied Physics Letters, 2008), whose shifts were 0.25 to 0.6 V in size (Sivasubramani et al., VLSI Symposium 2007). No measured shift was compared for W.", "limits": "There is no silicon channel, gate metal or fixed charge, and the layer was put at the interface by hand. The potentials have no explicit long-range electrostatics. PET-MAD's energies favour large dipoles more than r²SCAN's do, so it probably exaggerates differences between layers. The slab's free faces can set its gap. The melt's height is fixed by an assumed volume for each oxide, which the added thickness mostly repeats.", "note": "This is one small glass. Its step scatters from glass to glass by 0.6 to 1.2 V, depending on the layer, so only the mean of many is a prediction. A state's shares are as the DFT code divides it among the atoms, and another division would give other shares.", "zero_of_the_shifts": "The blank only adds HfO₂ to HfO₂, which should shift nothing, yet its vacuum step lies 0.26 ± 0.05 V from that of the stack with no layer, for an unknown cause. So the zero of these shifts is unsure by about that much, and those from the blank were mostly more negative than the measured ones.", "threshold_shift_of_all_cells_V": {"mean": -0.501, "standard_error": 0.077, "cells": 128, "mean_from_the_stack_with_no_layer": -0.236}, "r2SCAN": {"vacuum_step_hafnia_less_silica_eV": 0.328, "slab_gap_eV": 2.311, "highest_filled_state_shares": {"O": 0.96, "Si": 0.0, "Hf": 0.04, "W": 0.0, "Sr": 0.0}, "lowest_empty_state_shares": {"O": 0.4, "Si": 0.01, "Hf": 0.02, "W": 0.56, "Sr": 0.0}, "threshold_shift_V": -2.005, "largest_force_left_eV_per_angstrom": 0.119, "dopants": {"Sr": {"effective_coordination_number": 5.11, "oxygen_bond_angstrom": 2.598, "share_of_its_oxygens_on_Si": 0.33, "share_of_its_oxygens_on_Hf": 0.33}, "W": {"effective_coordination_number": 4.31, "oxygen_bond_angstrom": 1.821, "share_of_its_oxygens_on_Si": 0.11, "share_of_its_oxygens_on_Hf": 0.74}}, "Si_O_Si_bridges": 46, "oxygens_on_one_Si": 4, "O_O_bonds": 0}, "structure_from_the_learned_potentials": {"cell_angstrom": [10.5, 10.5, 30.0], "elements": "O O O O Si O O Si Si Si O O Si O O O O Si Si O O O O O Si Si O Si O O O O O Si Si Si O Si Si Si Si O O O O O O Si O O O O O O O O O O Si Si Si O O Si O O Si O O O Si O O O Hf O O Hf O O O Hf O O Hf O Hf Hf O O O O Hf Hf Hf O O O Hf Hf O O O O O O O Hf Hf Hf Hf O O Hf Hf O O O O Hf O O Hf Hf O Hf O Hf O O O Hf O O O O O O Hf O O O O O O W W O O O O Sr O W O O O O O O O O O O W O O Sr W O W O", "tags": "0100101111100111011011101001101010000000011100100110101000010000011011102121121212222122211211122112222222111111122211111211211212121212222212111111111111111111111111111111", "positions_angstrom": [[6.782, 2.084, 7.249], [8.796, 8.841, 10.359], [2.41, 1.189, 8.046], [6.141, 0.869, 5.009], [1.383, 6.365, 11.784], [6.708, 7.78, 6.278], [5.407, 6.834, 12.112], [0.47, 0.603, 12.017], [0.023, 5.33, 9.515], [5.991, 6.171, 10.721], [2.444, 3.039, 11.516], [4.824, 8.987, 5.13], [7.979, 6.825, 6.696], [4.96, 2.026, 11.765], [4.723, 6.063, 9.686], [1.296, 6.128, 10.179], [10.348, 5.186, 7.931], [2.544, 0.286, 9.502], [8.365, 7.478, 9.609], [9.706, 1.882, 7.651], [1.355, 0.596, 10.625], [6.774, 10.469, 11.368], [9.258, 6.192, 10.141], [5.014, 4.557, 7.446], [5.43, 0.817, 10.801], [10.426, 5.354, 6.316], [1.465, 5.712, 5.864], [0.916, 3.481, 11.602], [2.218, 9.284, 9.018], [2.702, 5.34, 8.141], [0.095, 3.838, 10.219], [10.083, 3.88, 5.759], [0.208, 2.202, 12.328], [9.359, 0.531, 8.486], [7.016, 2.098, 5.636], [4.957, 0.007, 5.737], [5.346, 5.989, 5.187], [6.513, 0.741, 8.106], [1.21, 9.049, 7.769], [5.143, 7.518, 5.797], [9.977, 2.309, 6.105], [6.865, 4.905, 11.065], [1.201, 10.205, 13.192], [0.725, 4.933, 12.396], [9.336, 6.486, 5.82], [7.905, 10.429, 8.124], [3.989, 0.193, 10.28], [2.366, 6.455, 7.014], [0.948, 1.643, 5.77], [6.835, 7.35, 10.001], [6.076, 1.402, 9.473], [7.331, 5.355, 6.885], [9.471, 10.394, 12.223], [8.602, 1.874, 5.296], [4.112, 3.611, 9.761], [1.222, 7.476, 7.56], [6.362, 3.542, 5.236], [3.753, 7.246, 6.66], [2.174, 0.802, 6.45], [4.271, 5.991, 12.896], [5.979, 4.816, 6.166], [10.334, 9.829, 8.045], [5.356, 10.391, 7.335], [4.13, 4.898, 8.762], [1.809, 9.721, 6.422], [2.839, 6.531, 12.384], [4.038, 3.313, 11.359], [3.577, 0.885, 5.63], [9.091, 0.907, 10.042], [4.396, 4.441, 12.435], [8.382, 10.267, 11.007], [8.545, 7.534, 8.015], [7.572, 5.595, 23.164], [9.313, 2.014, 21.211], [2.32, 6.714, 23.461], [5.516, 5.829, 17.061], [2.442, 8.238, 19.149], [9.322, 1.462, 23.462], [8.045, 0.949, 16.204], [7.57, 8.121, 22.972], [9.601, 3.639, 14.497], [4.07, 4.13, 24.561], [4.062, 2.873, 22.978], [5.821, 8.086, 24.924], [2.32, 1.465, 23.462], [3.463, 7.049, 16.769], [5.822, 6.712, 23.456], [4.07, 9.379, 24.559], [2.323, 5.28, 24.991], [6.7, 3.441, 16.445], [0.526, 1.47, 19.124], [0.567, 8.12, 22.975], [7.09, 8.939, 18.508], [1.556, 7.517, 17.387], [9.576, 10.205, 16.969], [5.824, 5.278, 24.985], [0.568, 2.871, 22.98], [5.635, 9.141, 19.955], [4.816, 0.476, 19.804], [5.822, 1.463, 23.461], [9.321, 2.835, 24.933], [2.318, 8.087, 24.93], [5.82, 0.027, 24.987], [2.322, 0.029, 24.989], [4.07, 0.348, 23.169], [7.57, 2.87, 22.977], [0.171, 6.977, 18.973], [7.508, 6.171, 20.789], [7.407, 2.789, 20.694], [0.586, 7.712, 20.822], [4.056, 7.943, 20.821], [4.576, 3.842, 18.291], [6.42, 4.47, 20.44], [0.57, 9.376, 24.56], [7.571, 9.375, 24.558], [9.322, 0.025, 24.989], [3.366, 0.734, 18.417], [2.347, 6.935, 21.386], [0.692, 4.055, 20.025], [8.714, 6.877, 15.829], [0.419, 9.595, 20.559], [7.571, 0.346, 23.171], [10.203, 5.15, 18.295], [6.876, 4.602, 18.149], [9.32, 8.084, 24.927], [1.854, 10.212, 19.338], [5.782, 8.496, 17.073], [7.572, 4.129, 24.557], [4.272, 6.303, 19.498], [9.32, 5.278, 24.987], [5.927, 1.549, 21.138], [0.571, 4.127, 24.564], [2.11, 1.698, 21.203], [5.82, 2.838, 24.929], [9.638, 9.435, 14.923], [0.571, 0.344, 23.169], [0.573, 5.593, 23.171], [2.32, 2.837, 24.934], [9.323, 6.712, 23.458], [4.062, 8.123, 22.975], [8.635, 10.221, 18.681], [4.07, 5.597, 23.17], [6.836, 7.129, 15.028], [8.434, 5.322, 17.073], [4.421, 6.141, 14.474], [0.562, 2.41, 20.637], [0.303, 8.569, 13.89], [1.518, 8.16, 15.068], [9.349, 6.774, 21.355], [0.982, 9.53, 17.455], [6.084, 0.392, 18.189], [2.982, 0.446, 15.828], [7.158, 2.578, 18.689], [5.126, 7.507, 15.675], [1.978, 3.026, 14.948], [9.603, 7.038, 14.002], [5.776, 6.934, 21.419], [8.533, 8.442, 16.972], [3.376, 9.912, 20.744], [0.202, 3.537, 17.175], [0.266, 1.101, 15.859], [7.268, 6.977, 19.046], [4.373, 8.872, 14.887], [0.105, 6.408, 16.54], [3.893, 5.462, 18.027], [0.604, 7.722, 12.173], [2.057, 5.39, 18.009], [8.589, 5.028, 12.601], [0.335, 2.875, 15.519], [5.228, 1.288, 15.821], [6.572, 1.686, 16.869], [8.635, 4.652, 19.528]]}, "structure_after_r2SCAN": {"cell_angstrom": [10.5, 10.5, 30.0], "elements": "O O O O Si O O Si Si Si O O Si O O O O Si Si O O O O O Si Si O Si O O O O O Si Si Si O Si Si Si Si O O O O O O Si O O O O O O O O O O Si Si Si O O Si O O Si O O O Si O O O Hf O O Hf O O O Hf O O Hf O Hf Hf O O O O Hf Hf Hf O O O Hf Hf O O O O O O O Hf Hf Hf Hf O O Hf Hf O O O O Hf O O Hf Hf O Hf O Hf O O O Hf O O O O O O Hf O O O O O O W W O O O O Sr O W O O O O O O O O O O W O O Sr W O W O", "tags": "0100101111100111011011101001101010000000011100100110101000010000011011102121121212222122211211122112222222111111122211111211211212121212222212111111111111111111111111111111", "positions_angstrom": [[6.782, 2.084, 7.249], [8.747, 8.856, 10.367], [2.41, 1.189, 8.046], [6.141, 0.869, 5.009], [1.298, 6.515, 11.761], [6.708, 7.78, 6.278], [5.378, 6.874, 12.116], [0.461, 0.734, 12.004], [-0.024, 5.394, 9.512], [5.916, 6.227, 10.7], [2.407, 3.134, 11.589], [4.824, 8.987, 5.13], [7.979, 6.825, 6.696], [4.933, 2.088, 11.769], [4.674, 6.117, 9.645], [1.169, 6.303, 10.147], [10.348, 5.186, 7.931], [2.535, 0.307, 9.511], [8.305, 7.502, 9.601], [9.706, 1.882, 7.651], [1.35, 0.669, 10.618], [6.763, 10.527, 11.383], [9.16, 6.196, 10.125], [5.014, 4.557, 7.446], [5.408, 0.873, 10.811], [10.426, 5.354, 6.316], [1.465, 5.712, 5.864], [0.879, 3.604, 11.621], [2.201, 9.303, 9.03], [2.702, 5.34, 8.141], [0.137, 3.913, 10.193], [10.083, 3.88, 5.759], [0.133, 2.314, 12.284], [9.359, 0.531, 8.486], [7.016, 2.098, 5.636], [4.957, 0.007, 5.737], [5.346, 5.989, 5.187], [6.513, 0.741, 8.106], [1.21, 9.049, 7.769], [5.143, 7.518, 5.797], [9.977, 2.309, 6.105], [6.771, 4.945, 11.005], [1.143, 10.432, 13.244], [0.662, 5.069, 12.374], [9.336, 6.486, 5.82], [7.905, 10.429, 8.124], [3.978, 0.23, 10.288], [2.366, 6.455, 7.014], [0.948, 1.643, 5.77], [6.77, 7.41, 9.979], [6.064, 1.414, 9.465], [7.331, 5.355, 6.885], [9.484, 10.41, 12.205], [8.602, 1.874, 5.296], [4.084, 3.651, 9.8], [1.222, 7.476, 7.56], [6.362, 3.542, 5.236], [3.753, 7.246, 6.66], [2.174, 0.802, 6.45], [4.168, 6.106, 12.887], [5.979, 4.816, 6.166], [10.334, 9.829, 8.045], [5.356, 10.391, 7.335], [4.13, 4.898, 8.762], [1.809, 9.721, 6.422], [2.818, 6.618, 12.169], [4.006, 3.393, 11.413], [3.577, 0.885, 5.63], [9.085, 0.916, 10.039], [4.348, 4.527, 12.493], [8.359, 10.292, 11.007], [8.545, 7.534, 8.015], [6.959, 6.22, 23.159], [8.734, 2.565, 21.195], [1.707, 7.339, 23.455], [5.043, 6.333, 17.091], [2.046, 8.817, 19.048], [8.709, 2.087, 23.457], [7.63, 1.503, 16.17], [6.957, 8.746, 22.967], [9.321, 3.966, 14.402], [3.457, 4.755, 24.555], [3.449, 3.499, 22.972], [5.208, 8.712, 24.918], [1.707, 2.09, 23.457], [2.983, 7.464, 16.69], [5.209, 7.338, 23.45], [3.456, 10.004, 24.553], [1.71, 5.905, 24.985], [6.218, 3.963, 16.431], [-0.024, 2.001, 19.088], [-0.046, 8.745, 22.969], [6.519, 9.437, 18.421], [1.101, 8.005, 17.38], [9.066, 10.655, 16.922], [5.21, 5.904, 24.979], [-0.045, 3.496, 22.974], [5.054, 9.676, 19.846], [4.282, 1.032, 19.738], [5.208, 2.088, 23.455], [8.708, 3.46, 24.927], [1.705, 8.712, 24.925], [5.207, 0.652, 24.982], [1.708, 0.654, 24.983], [3.457, 0.973, 23.163], [6.957, 3.496, 22.971], [-0.29, 7.5, 18.988], [6.897, 6.74, 20.786], [6.83, 3.339, 20.706], [-0.042, 8.285, 20.85], [3.472, 8.523, 20.784], [4.061, 4.336, 18.306], [5.87, 5.025, 20.404], [-0.043, 10.001, 24.554], [6.958, 10.0, 24.552], [8.708, 0.65, 24.984], [2.844, 1.28, 18.342], [1.745, 7.563, 21.359], [0.138, 4.591, 19.984], [8.24, 7.37, 15.773], [-0.09, 10.154, 20.495], [6.958, 0.971, 23.165], [9.695, 5.687, 18.312], [6.392, 5.122, 18.14], [8.707, 8.709, 24.921], [1.338, 10.742, 19.264], [5.231, 9.007, 16.94], [6.959, 4.754, 24.552], [3.732, 6.824, 19.493], [8.707, 5.903, 24.981], [5.339, 2.114, 21.109], [-0.042, 4.752, 24.558], [1.514, 2.281, 21.217], [5.207, 3.463, 24.923], [9.378, 9.809, 14.888], [-0.042, 0.969, 23.164], [-0.04, 6.218, 23.165], [1.706, 3.463, 24.929], [8.71, 7.337, 23.452], [3.449, 8.748, 22.969], [8.123, 10.642, 18.621], [3.457, 6.222, 23.164], [6.372, 7.57, 14.983], [7.937, 5.854, 17.052], [4.112, 6.378, 14.447], [-0.019, 2.944, 20.598], [-0.015, 8.874, 13.85], [1.134, 8.456, 15.077], [8.72, 7.382, 21.344], [0.458, 9.993, 17.417], [5.59, 0.931, 18.136], [2.591, 0.883, 15.727], [6.642, 3.097, 18.687], [4.653, 7.896, 15.603], [1.661, 3.403, 15.045], [9.197, 7.435, 13.935], [5.188, 7.54, 21.401], [7.928, 8.969, 16.82], [2.84, 10.516, 20.7], [-0.278, 4.083, 17.151], [-0.156, 1.553, 15.884], [6.733, 7.519, 19.017], [3.908, 9.174, 14.689], [-0.412, 6.958, 16.554], [3.393, 5.954, 18.028], [0.522, 7.825, 12.262], [1.555, 5.909, 17.997], [8.448, 5.313, 12.591], [-0.011, 3.312, 15.563], [4.834, 1.768, 15.734], [6.126, 2.205, 16.834], [8.1, 5.211, 19.52]]}, "run_times": ["melt and quench of 2 cells with the learned potential PET-MAD, 64 runs (172 atoms): 2,326 to 5,954 s each on 4 vCPUs (AMD EPYC, Intel Xeon).", "r²SCAN relaxation, 128 runs (172 atoms): 147 to 1,812 s each on 16 vCPUs (AMD EPYC, Intel Xeon).", "HSE06 single point, 4 runs (172 atoms): 486 to 867 s each on 16 vCPUs (AMD EPYC, Intel Xeon)."]}